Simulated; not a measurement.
{"formula": "Th3N4", "space_group": "R-3m", "property": "large polarons", "method": {"name": "r²SCAN, by Fröhlich's model and Feynman's solution of it, from the band masses, the Born charges and the vibrations at Γ", "program": "dft", "known_error": "In our tests on six simple semiconductors and halides, the electrons' coupling lay within 20% of the value that follows from measurements in five (listed by Devreese, arXiv:cond-mat/0004497) and was half of it in CuCl (whose measured phonon we took from memory), and holes, edges of d or f bands and compounds of Pb, Bi or Po weren't tested."}, "notes": ["Spin–orbit coupling is left out. Where an edge is made of the levels of Th, other than s levels, it can change that carrier's mass severalfold, and the other values change with the mass.", "Masses are in electron masses, at the polar phonons' energy from each band edge, and α is the Fröhlich coupling. The model leaves out short-range forces, which can trap a carrier whatever its α.", "Here k is in the reciprocal vectors of the cell that is given.", "The remaining notes are on the crystal's structure and ground state.", "The gap in r²SCAN is typically 20 to 30% too narrow, by our tests."], "values": {"electron_frohlich_coupling": 1.64, "electron_polaron_binding_meV": 109, "electron_polaron_mass_m_e": 1.4, "hole_frohlich_coupling": 1.88, "hole_polaron_binding_meV": 124, "hole_polaron_mass_m_e": 1.8, "mean_longitudinal_polar_phonon_meV": 65}, "structure": {"cell": {"a": 3.874, "c": 27.468}, "sites": [["Th", "3a", 0, 0, 0], ["Th", "6c", 0, 0, 0.2219], ["N", "6c", 0, 0, 0.1325], ["N", "6c", 0, 0, 0.377]], "relaxed_in": "r²SCAN", "starting_structure": "a measured one from the Crystallography Open Database"}, "ground_state": {"method": "r²SCAN", "program": "dft", "energy_above_hull_meV_per_atom": 0, "magnetic_order": "none"}, "notes_on_the_results": {"notes": ["ε∞ is 8.05 and ε₀ is 51.2, and 1/ε∞ − 1/ε₀, as a mean over directions, is 0.105. The longitudinal polar modes that screen most lie between 43 and 78 meV.", "Electrons, at the zone-boundary point k = (0, 0.5, 1): the conductivity mass is 0.96, and α uses ⟨√m⟩² = 1.2. Summed over the polar modes, α is 1.64, and with a mean phonon of 65 meV the length √(ħ/2mω) is 7.1 Å. The polaron is bound by 109 meV, and its mass is 1.4. With the band's anisotropy, the coupling is taken to add to the polaron's mass as α = 2.07 would in a round band. By direction and band, the masses run from about 0.55 to 5.5 or more, so one mass stands for them only roughly.", "Holes, at a point near k = (0.31, 0.35, 0.81): the conductivity mass is 1.1, and α uses ⟨√m⟩² = 1.5. Summed over the polar modes, α is 1.88, and with a mean phonon of 64 meV the length √(ħ/2mω) is 6.3 Å. The polaron is bound by 124 meV, and its mass is 1.8. With the band's anisotropy, the coupling is taken to add to the polaron's mass as α = 2.60 would in a round band. By direction and band, the masses run from about 0.58 to 25 or more, so one mass stands for them only roughly."]}, "run_times": {"this_property": ["r²SCAN DFPT Γ-point phonons, permittivity and Born charges with their ground state (7 atoms, 121 k-points, further k-points of its own for the field's response): 48 s on 4 vCPUs (Intel Xeon).", "r²SCAN single point with band energies (7 atoms, 100 k-points, bands at 98 k-points): 14 s on 4 vCPUs (Intel Xeon).", "r²SCAN single point with band energies (7 atoms, 100 k-points, bands at 393 k-points): 6 s on 16 vCPUs (Intel Xeon).", "Together these used 5.7 vCPU-minutes."]}}